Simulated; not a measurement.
{"formula": "Ti4AuAlC2", "space_group": "P-6m2", "property": "relaxed structure and formation energy", "method": {"name": "r²SCAN", "program": "dft", "known_error": "On alloys and other crystals with few anions or none in our tests, it missed measured formation enthalpies by 0.05 eV per atom and volumes by 1.5% on average. Its competing phases and elements may have used any of our builds. Put on one zero, their energies agreed within 0.13 meV per atom in nine of ten, but about one magnetic run in fifty ended in another state."}, "notes": ["A learned potential took the relaxation's first steps, and DFT finished it. No distortion of lower symmetry was looked for, except any that an order of spins or orbitals brings, so the crystal may be unstable against one.", "The values with spin–orbit coupling rest on a further run, with no atom moved and the spins started along c. All the others leave it out.", "The hull is built from a list of measured and predicted phases of these elements, in the same method. Most of those were relaxed by a learned potential and then loosely by DFT, which in a few left the potential's cell as it was.", "In our tests the cohesive energies of 22 transition metals missed by 0.4 eV per atom on average, and a compound carries its elements' errors in proportion.", "The states at the Fermi level are averaged over about 0.1 eV.", "A label such as Ti1 counts that element's sites, in the structure's order.", "Our list of phases has no other structure of this formula, so none was compared."], "caution": "Some of these results are doubtful; see the notes after them.", "structure": {"cell": {"a": 3.057, "c": 13.689}, "sites": [["Ti", "2g", 0, 0, 0.3338], ["Ti", "2h", "1/3", "2/3", 0.1649], ["Au", "1a", 0, 0, 0], ["Al", "1d", "1/3", "2/3", 0.5], ["C", "2i", "2/3", "1/3", 0.2492]], "relaxed_in": "r²SCAN", "before_relaxation": {"source": "a calculated one from the Open Quantum Materials Database", "space_group": "P-6m2", "cell": {"a": 3.065, "c": 13.734}, "sites": [["Ti", "2g", 0, 0, 0.3351], ["Ti", "2h", "1/3", "2/3", 0.1659], ["Au", "1a", 0, 0, 0], ["Al", "1d", "1/3", "2/3", 0.5], ["C", "2i", "2/3", "1/3", 0.2504]]}}, "values": {"formation_energy_eV_per_atom": -0.759, "energy_above_hull_meV_per_atom": 30, "cohesive_energy_eV_per_atom": 5.88, "band_gap_eV": 0.0, "states_at_fermi_level_per_eV_per_atom": 0.57, "unenhanced_sommerfeld_coefficient_mJ_per_K2_per_mol_of_atoms": 1.35, "density_g_per_cm3": 6.59, "volume_Å3_per_atom": 13.85, "magnetic_order": "ferromagnetic", "kind_of_order_is_decided_in_this_method": false, "net_moment_μB_per_formula_unit": 0.4, "formation_energy_with_spin_orbit_eV_per_atom": -0.766, "band_gap_with_spin_orbit_eV": 0.0, "states_at_fermi_level_with_spin_orbit_per_eV_per_atom": 0.68, "dimensions_of_bonding": 3, "is_polar": false, "nearest_neighbours_Å": {"Ti–C": 2.11, "Ti–Au": 2.86, "Ti–Al": 2.88}, "neighbours": {"Ti1": "3 C at 2.11 Å, 3 Al at 2.88 Å and 9 Ti (3 at 2.91 and 6 at 3.06 Å)", "Ti2": "3 C at 2.11 Å, 3 Au at 2.86 Å and 9 Ti (3 at 2.91 and 6 at 3.06 Å)", "Au": "6 Ti at 2.86 Å and 6 Au at 3.06 Å [anticuboctahedron]", "Al": "6 Ti at 2.88 Å and 6 Al at 3.06 Å [anticuboctahedron]", "C": "6 Ti at 2.11 Å [CTi₆ octahedron]"}, "lowest_mixture_of_other_formulas": [{"formula": "Ti3AlC2", "space_group": "P6_3/mmc", "share_of_atoms": 0.321, "formation_energy_eV_per_atom": -0.883, "structure_is_from": "the Materials Project"}, {"formula": "Ti3AuC", "space_group": "Pm-3m", "share_of_atoms": 0.268, "formation_energy_eV_per_atom": -0.721, "structure_is_from": "Alexandria"}, {"formula": "TiAuAl", "space_group": "P6_3/mmc", "share_of_atoms": 0.214, "formation_energy_eV_per_atom": -0.555, "structure_is_from": "the Materials Project"}, {"formula": "Ti6C5", "space_group": "C2/m", "share_of_atoms": 0.196, "formation_energy_eV_per_atom": -0.984, "structure_is_from": "Alexandria"}], "energy_above_that_mixture_meV_per_atom": 30}, "notes_on_the_results": {"notes": ["Through its 3 C, each Ti shares edges with 3 Ti, and corners with 9 Ti (Ti–C–Ti 93 to 180°). That count leaves out Au and Al.", "The formation energy is relative to ω-Ti (lower in r²SCAN than its usual form), fcc Au, fcc Al and graphite.", "The magnetic order is undecided, since the lowest states are too close to rank with confidence. DFT often gives a metal weak moments that the real one lacks, so this one's may not be real."]}, "run_times": {"relaxation_and_ground_state": ["The learned potential PET-MAD, first guess at the structure, which DFT may not use (8 atoms): 14 s on 4 vCPUs (Intel Xeon).", "r²SCAN single point, 10 runs (8 atoms): from 9 s (507 k-points, light settings) to 31 s (1,024 k-points, spin-polarised) on 4 vCPUs (AMD EPYC), summing to 3.0 min.", "r²SCAN single point, 3 runs (16 atoms, spin-polarised, light settings): from 15 s (338 k-points) to 45 s (392 k-points) on 16 vCPUs (AMD EPYC), summing to 86 s.", "r²SCAN relaxation (8 atoms, 432 k-points, spin-polarised, 4 steps): 13 s on 16 vCPUs (AMD EPYC).", "r²SCAN single point with band energies (8 atoms, 1,024 k-points, bands at 164 k-points, spin-polarised): 18 s on 16 vCPUs (AMD EPYC).", "r²SCAN single point with density of states (8 atoms, 300 k-points, 2,400-point k-mesh for the density of states, spin-polarised): 13 s on 16 vCPUs (AMD EPYC).", "r²SCAN+SOC single point with density of states (8 atoms, 300 k-points, 2,400-point k-mesh for the density of states): 30 s on 16 vCPUs (AMD EPYC).", "Together these used 56 vCPU-minutes."]}}